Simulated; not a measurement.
{"formula": "BeSiAsP", "space_group": "Cc", "property": "point defect", "of": {"defect": "P vacancy"}, "method": {"name": "DD-RSH-CAM supercell at one k-point, with the atoms held where r²SCAN left them after a search in PBEsol, and corrected for its size", "program": "VASP 6.6.1, with our DFT code for the band gap and the permittivities, and pydefect 0.10.1 for the correction", "known_error": "Seven anion vacancies' levels were 0.2 eV from measured ones on average."}, "notes": ["Charges from +3 to −1 were calculated, in a supercell of 48 atoms whose images lie 9.8 Å apart. There, at one mean-value k-point, away from Γ, VASP relaxed twelve defect structures with PBEsol, and then, with r²SCAN, the best at each charge that the defect held. A relaxation stops, often at its first step in the second functional, once it is predicted to gain under 4 meV more in the first or 8 meV in the second, and that gain is counted. One that runs out of steps may have up to 50 meV left. The size correction (after Kumagai and Oba) uses a static permittivity of 10.1 to 10.5 by axis.", "The remaining notes are on the crystal's structure and ground state.", "The gap in r²SCAN is typically 20 to 30% too narrow, by our tests."], "values": {"host_band_gap_eV": 1.76, "stable_charges": [1, 0, -1], "transition_levels": [{"charges": "+1/0", "above_valence_band_eV": 0.87, "below_conduction_band_eV": 0.88}, {"charges": "0/-1", "above_valence_band_eV": 1.45, "below_conduction_band_eV": 0.31}]}, "structure": {"cell": {"a": 7.39, "b": 7.39, "c": 6.372, "beta": 125.22}, "sites": [["Be", "4a", 0, 0.133, 0], ["Si", "4a", 0.0134, 0.3807, 0.4999], ["As", "4a", 0.1241, 0.1164, 0.7501], ["P", "4a", 0.1392, 0.3685, 0.2499]], "relaxed_in": "r²SCAN", "starting_structure": "a calculated one from the Open Quantum Materials Database"}, "ground_state": {"method": "r²SCAN", "program": "our DFT code", "energy_above_hull_meV_per_atom": 4, "magnetic_order": "none"}, "notes_on_the_results": {"notes": ["VASP then ran DD-RSH-CAM on three of the defect's structures and on the perfect cell, with the atoms held. Those are the states that were stable in r²SCAN or might become so, and the hybrid hasn't tested any other charge. The valence-band top is the perfect cell's highest level, moved by r²SCAN's step from its k-point to the true top, and the gap of 1.8 eV is DD-RSH-CAM's by our DFT code. DD-RSH-CAM's share of exact exchange falls from 100% at short range to 11% at long range, which is the inverse of the crystal's electronic permittivity, and is half way between at 0.4 Å.", "As the Fermi level rises through the gap, the defect's charge goes from +1 to 0, then −1. (+1/0) lies 0.87 eV above the valence-band top and 0.88 eV below the conduction-band bottom. (0/−1) lies 1.45 eV above the valence-band top and 0.31 eV below the conduction-band bottom.", "Counting from the valence-band top, the study from r²SCAN's energies, in HSE06's gap of 1.7 eV, has (+1/0) at 0.84 eV; (0/−1) at 1.44 eV. That puts (+1/0) 0.87 eV and (0/−1) 0.27 eV below HSE06's conduction-band bottom.", "At a charge of +1, its 2 nearest Be (at first 2.18 Å away) move about 0.4 Å outwards, and its 2 nearest Si (at first 2.26 Å away) move about 0.2 Å inwards. At a charge of 0, with one unpaired electron and 53% of the atoms' spin on two Si, its 2 nearest Be (at first 2.18 Å away) move about 0.3 Å outwards, and its 2 nearest Si (at first 2.26 Å away) move about 0.2 Å inwards. At a charge of −1, its 2 nearest Be (at first 2.18 Å away) move about 0.05 Å outwards, and its 2 nearest Si (at first 2.26 Å away) move about 0.3 Å inwards."]}, "run_times": {"this_property": ["Our DFT code, r²SCAN DFPT permittivity and Born charges with their ground state (8 atoms, 147 k-points, 686-point k-mesh for the density and further k-points of its own for the field's response): 62 s on 16 vCPUs (AMD EPYC).", "Our DFT code, RPA@r²SCAN dielectric matrix at one q-point with its ground state (8 atoms, 9 k-points, 1,276 empty bands, 150 eV screening cutoff): 39 s on 16 vCPUs (AMD EPYC).", "Our DFT code, DD-RSH-CAM single point (8 atoms, 5×5×5 k-mesh): 55 s on 16 vCPUs (AMD EPYC).", "Our DFT code, DD-RSH-CAM's screened stand-in single point with band energies, 2 runs (8 atoms, 5×5×5 k-mesh): 66 s (bands at 1 k-point) and 75 s (bands at 2 k-points) on 16 vCPUs (AMD EPYC).", "Our DFT code, r²SCAN single point (8 atoms, 75 k-points): 9 s on 4 vCPUs (AMD EPYC).", "Our DFT code, HSE06 single point with band energies, 2 runs (8 atoms, 5×5×5 k-mesh): 47 s (bands at 1 k-point) and 58 s (bands at 2 k-points) on 16 vCPUs (AMD EPYC).", "Our DFT code, r²SCAN single point with band energies (8 atoms, 128 k-points, bands at 4 k-points): 12 s on 4 vCPUs (AMD EPYC).", "Our DFT code, r²SCAN DFPT Γ-point phonons, permittivity and Born charges with their ground state (8 atoms, 147 k-points, 686-point k-mesh for the density and further k-points of its own for the field's response): 75 s on 16 vCPUs (AMD EPYC).", "pydefect, finite-size charge corrections, 13 runs: 2 to 3 s each on 4 vCPUs (Intel Xeon), summing to 28 s.", "Its runs, timed or not, include those on the perfect crystal, and the semilocal search for the defect's structures."]}}